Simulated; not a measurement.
{"formula": "Ca3BiSb", "space_group": "Pmmn", "property": "phonon spectrum", "method": {"name": "harmonic phonons by finite displacements in r²SCAN+rVV10", "program": "Our DFT code for the forces and phonopy 4.13 for the interpolation, with our own scripts for the force constants and sums", "known_error": "In our tests of r²SCAN, 11 of 136 crystals with a measured structure had an imaginary mode, and in 7 crystals whose lowest mode was at 20i to 73i cm⁻¹, VASP's lay within 9 cm⁻¹ of it."}, "notes": ["The force constants are from frozen waves at 8 distinct wavevectors, on a superlattice that is at least 9 Å across.", "The LO–TO splitting is from Born charges and ε∞ found by perturbation theory in our DFT code with r²SCAN.", "The optical frequencies at Γ are without the shift of the longitudinal modes.", "The zone's boundary is listed only where a wave doubles the cell.", "The dispersion's lines are in the reciprocal axes of the conventional cell, and run from Γ up to the wave that doubles the primitive cell. A point with * is interpolated, which is least sure for the lowest branches, and can make a real mode imaginary. At ζ = 0 the longitudinal modes have their shift for that direction. On a superlattice under 10 Å across, a low mode with * can be off by half or more, as one was in our test of HfVGe.", "A negative frequency is an imaginary one.", "Wavevectors q are in the reciprocal axes of the conventional cell.", "The vibrations are calculated without spin–orbit coupling, which can shift them with such heavy atoms.", "The remaining notes are on the crystal's structure and ground state.", "Without spin–orbit coupling, the gap in r²SCAN+rVV10 of a compound of Pb, Bi or Po can be far wider than the real one, as it is in PbTe and Bi₂Te₃.", "With spin–orbit coupling a gap in r²SCAN+rVV10 is usually too narrow, so it needn't be nearer the real one than the gap without."], "caution": "Some of these results are doubtful; see the notes after them.", "values": {"has_imaginary_modes": true, "most_imaginary_frequency_cm-1": -36, "most_imaginary_at": "Γ", "highest_frequency_cm-1": 241, "optical_frequencies_at_gamma_cm-1": [-36, -21, 54, 59, 64, 69, 76, 76, 85, 96, 105, 120, 135, 146, 146, 157, 162, 165, 168, 169, 175, 188, 189, 190, 212, 233, 240], "highest_longitudinal_frequency_at_gamma_cm-1": 241, "frequencies_at_zone_boundary_cm-1": {"q = (0, 0, 1/2)": [-36, -25, 35, 37, 40, 46, 55, 58, 70, 75, 76, 79, 95, 107, 128, 135, 145, 146, 161, 162, 169, 171, 174, 175, 188, 190, 208, 209, 229, 238], "q = (1/2, 0, 0)": [-27, -27, 46, 46, 59, 59, 77, 77, 77, 77, 91, 91, 103, 103, 126, 126, 140, 140, 153, 153, 170, 170, 171, 171, 193, 193, 211, 211, 220, 220], "q = (1/2, 0, 1/2)": [-25, -25, 44, 44, 57, 57, 73, 73, 77, 77, 97, 97, 103, 103, 125, 125, 140, 140, 143, 143, 171, 171, 172, 172, 196, 196, 208, 208, 229, 229], "q = (0, 1/2, 1/2)": [20, 20, 50, 50, 54, 54, 58, 58, 62, 62, 91, 91, 100, 100, 145, 145, 147, 147, 160, 160, 163, 163, 184, 184, 189, 189, 200, 200, 229, 229], "q = (1/2, 1/2, 0)": [37, 37, 44, 44, 49, 49, 77, 77, 84, 84, 89, 89, 96, 96, 136, 136, 147, 147, 161, 161, 169, 169, 176, 176, 192, 192, 202, 202, 214, 214], "q = (0, 1/2, 0)": [38, 38, 41, 41, 48, 48, 57, 57, 66, 66, 82, 82, 101, 101, 137, 137, 148, 148, 162, 162, 167, 167, 178, 178, 189, 189, 217, 217, 224, 224], "q = (1/2, 1/2, 1/2)": [43, 43, 44, 44, 45, 45, 72, 72, 84, 84, 98, 98, 99, 99, 130, 130, 138, 138, 167, 167, 169, 169, 174, 174, 191, 191, 209, 209, 214, 214]}, "dispersion_cm-1": {"(ζ, 0, 0)": {"ζ = 0": [-36, -21, 0, 0, 0, 54, 59, 64, 70, 76, 76, 85, 96, 105, 120, 135, 146, 146, 157, 162, 165, 169, 175, 184, 189, 190, 212, 212, 233, 240], "ζ = 1/4*": [-31, -21, 38, 42, 44, 60, 64, 71, 72, 81, 82, 89, 92, 103, 120, 134, 143, 145, 149, 164, 164, 170, 172, 176, 191, 197, 208, 214, 228, 229], "ζ = 1/2": [-27, -27, 46, 46, 59, 59, 77, 77, 77, 77, 91, 91, 103, 103, 126, 126, 140, 140, 153, 153, 170, 170, 171, 171, 193, 193, 211, 211, 220, 220]}, "(0, ζ, 0)": {"ζ = 0": [-21, 0, 0, 0, 51, 54, 59, 64, 69, 76, 76, 85, 96, 105, 125, 135, 146, 146, 157, 162, 165, 168, 175, 188, 189, 190, 194, 212, 233, 240], "ζ = 1/4*": [18, 24, 25, 34, 49, 54, 58, 64, 67, 68, 77, 84, 101, 102, 130, 140, 145, 148, 154, 164, 165, 171, 178, 182, 188, 190, 203, 215, 230, 234], "ζ = 1/2": [38, 38, 41, 41, 48, 48, 57, 57, 66, 66, 82, 82, 101, 101, 137, 137, 148, 148, 162, 162, 167, 167, 178, 178, 189, 189, 217, 217, 224, 224]}, "(0, 0, ζ)": {"ζ = 0": [-36, -21, 0, 0, 0, 54, 59, 64, 69, 76, 76, 90, 96, 105, 120, 135, 146, 146, 162, 165, 168, 169, 175, 187, 188, 189, 190, 219, 233, 241], "ζ = 1/4*": [-36, -23, 20, 21, 32, 53, 56, 59, 70, 76, 78, 84, 96, 106, 124, 135, 145, 146, 161, 163, 169, 170, 174, 179, 188, 190, 198, 217, 231, 239], "ζ = 1/2": [-36, -25, 35, 37, 40, 46, 55, 58, 70, 75, 76, 79, 95, 107, 128, 135, 145, 146, 161, 162, 169, 171, 174, 175, 188, 190, 208, 209, 229, 238]}}, "density_of_states": {"bin_width_cm-1": 20, "percent_of_modes": [1, 6, 12, 10, 13, 2, 7, 11, 15, 8, 8, 5, 0], "percent_imaginary": 2.6}, "mean_frequency_cm-1": null, "zero_point_energy_meV_per_atom": null, "vibrational_entropy_J_per_K_mol_atoms": null, "isochoric_heat_capacity_J_per_K_mol_atoms": null}, "structure": {"origin_choice": 2, "cell": {"a": 4.706, "b": 7.545, "c": 9.397}, "sites": [["Ca", "2a", 0.25, 0.25, 0.0648], ["Ca", "4e", 0.25, 0.0154, 0.6735], ["Bi", "2b", 0.25, 0.75, 0.1477], ["Sb", "2a", 0.25, 0.25, 0.3949]], "relaxed_in": "r²SCAN+rVV10", "starting_structure": "a calculated one from the Alexandria database"}, "ground_state": {"method": "r²SCAN+rVV10", "program": "our DFT code", "energy_above_hull_meV_per_atom": 23, "magnetic_order": "none"}, "notes_on_the_results": {"notes": ["There are imaginary modes at 4 of the 8 wavevectors that were calculated. The lowest calculated mode is 36i cm⁻¹ at Γ. It has 81% of its kinetic energy on Ca and 19% on Bi, and moves the atoms mostly along b. Ca moves furthest. So the crystal would distort at 0 K, unless zero-point motion prevents it. Heat can make such a structure stable, which harmonic phonons can't show.", "The sums over the modes don't count as values, since they need every mode to be real. With every imaginary mode, which is 2.6% of all, taken as a real one of the same size, the sums over the zone give a mean frequency of 123 cm⁻¹, a zero-point energy of 22.9 meV per atom, and at 298 K an entropy of 43.0 and a heat capacity of 24.1 J/(K·mol of atoms). The lowest gap in the spectrum runs from 107 to 120 cm⁻¹."]}, "run_times": {"this_property": ["Our DFT code, r²SCAN+rVV10 single point (10 atoms, 192 k-points): 31 s on 4 vCPUs (AMD EPYC).", "Our DFT code, r²SCAN+rVV10 single point, 43 runs: from 21 s (10 atoms, 192 k-points) to 65 s (20 atoms, 96 k-points) on 16 vCPUs (AMD EPYC), summing to 30 min.", "Our DFT code, r²SCAN DFPT permittivity and Born charges with their ground state (10 atoms, 72 k-points, 324-point k-mesh for the density and further k-points of its own for the field's response): 98 s on 16 vCPUs (AMD EPYC).", "phonopy, phonon spectrum and thermal properties from given force constants (10 atoms): 3 s on 4 vCPUs (AMD EPYC).", "phonopy, phonon density of states from given force constants (10 atoms): 2 s on 4 vCPUs (AMD EPYC).", "phonopy, phonon dispersion from given force constants (10 atoms): 2 s on 4 vCPUs (AMD EPYC).", "Together these used 8.5 vCPU-hours."]}}